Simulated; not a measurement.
{"formula": "ZrNb2Co", "space_group": "P2_1/m", "property": "orbital make-up of the electronic states", "method": {"name": "r²SCAN, with Löwdin's projections of the states", "program": "our DFT code", "known_error": "In our tests on 61 crystals, our DFT code and VASP agreed within 0.05 eV on a centre and 1 point on a share nine times in ten, but another choice of orbitals often changes a share by 10 to 60% of itself, and typically moves a centre by 0.1 eV, or by 0.3 for an early metal's d and 0.7 for a metal's p."}, "notes": ["Our DFT code projects the states on free atoms' orbitals, made orthogonal by Löwdin's method, and our own script averages over energy, so counts and shares are approximate.", "A shell's centre is the mean energy of the middle 80% of its filled states, over all its element's atoms, and its marks are the means around their 10% and 90% points. Its count includes its share of the bonds, so a formally empty shell has one too.", "Energies are from the Fermi level, and states are counted down to −12 eV, or −17 for Zr 4d and Nb 4d. A shell may have gaps between its marks, so its centre is a mean and needn't be a level. Weight in a distant band can pull a mark far out, and the centre too.", "Densities of states are of both spins, and are converged to about 5%, except beside narrow peaks and in dips. Those at the Fermi level are averaged over about 0.1 eV, so beside a steep edge they take in its tail.", "The rest of the states lies in shells that aren't named, such as most elements' outer s, or in no orbital, as between the atoms. Most metals' empty p shells aren't projected on, so their neighbours' counts and shares take in part of that weight.", "The remaining notes are on the crystal's structure and ground state.", "r²SCAN puts the magnetic metals Cr, Fe and Co too low in energy beside many of their compounds, so one that has been made can seem unstable, most of all where that element is among its competing phases."], "values": {"filled_shells": {"Zr 4d": {"electrons_per_atom": 3.1, "centre_eV": -1.92, "lower_mark_eV": -3.8, "upper_mark_eV": -0.3}, "Nb 4d": {"electrons_per_atom": 4.3, "centre_eV": -2.15, "lower_mark_eV": -3.8, "upper_mark_eV": -0.5}, "Co 3d": {"electrons_per_atom": 7.8, "centre_eV": -2.38, "lower_mark_eV": -3.5, "upper_mark_eV": -0.9}}, "states_at_the_fermi_level_per_eV_per_atom": 1.0, "mean_states_per_eV_per_atom_in_ranges_from_the_fermi_level": {"−1.5 to 0 eV": 1.06, "−0.3 to 0 eV": 1.06, "0 to 0.3 eV": 0.99, "0 to 1.5 eV": 1.15}, "shares_at_the_fermi_level_percent": {"Nb 4d": 43, "Zr 4d": 22, "Co 3d": 20, "the rest": 15}, "states_at_the_fermi_level_per_eV_per_atom_of_its_element": {"Zr 4d": 0.87, "Nb 4d": 0.87, "Co 3d": 0.81}}, "structure": {"cell": {"a": 3.144, "b": 8.676, "c": 5.34, "beta": 106.38}, "sites": [["Zr", "2e", 0.0821, 0.25, 0.1643], ["Nb", "4f", 0.3603, 0.0494, 0.7303], ["Co", "2e", 0.7889, 0.25, 0.5812]], "relaxed_in": "r²SCAN", "starting_structure": "a calculated one from the Alexandria database"}, "ground_state": {"method": "r²SCAN", "program": "our DFT code", "energy_above_hull_meV_per_atom": 144, "magnetic_order": "none"}, "notes_on_the_results": {"notes": ["Within 1.5 eV of the Fermi level the density of states, per eV and atom and averaged over about 0.1 eV, is highest (1.44) at +1.35 eV. Within 1.5 eV of the Fermi level it is lowest (0.64) at −0.40 eV.", "The remaining notes are on the crystal's structure and ground state.", "The crystal's structure is within 0.1 Å of space group Cmcm."]}, "run_times": {"this_property": ["Our DFT code, r²SCAN single point with density of states (8 atoms, 336 k-points, 2,288-point k-mesh for the density of states): 38 s on 16 vCPUs (AMD EPYC)."]}}